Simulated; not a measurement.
{"formula": "CeZnN2", "space_group": "R-3m", "property": "spin–orbit splittings at the band edges", "method": {"name": "r²SCAN with spin–orbit coupling", "program": "dft", "known_error": "In our tests on 11 semiconductors with no atom heavier than tellurium, r²SCAN's split-off energies were typically 5% under the measured ones (in Carrier and Wei, arXiv:cond-mat/0403409), while its gaps are usually too narrow, and its spin splittings have had only one test against measurement (Sakano et al., arXiv:1205.3005)."}, "notes": ["The bands, and so the gap, were made self-consistent with spin–orbit coupling, with no atom moved.", "The crystal has an inversion, which with time reversal keeps every level twofold, so no band's spins are split.", "Coordinates of k are in the reciprocal axes of the conventional cell.", "The remaining notes are on the crystal's structure and ground state.", "The gap in r²SCAN is typically 20 to 30% too narrow, by our tests."], "values": {"r²SCAN_gap_without_the_coupling_eV": 1.53, "r²SCAN_gap_with_the_coupling_eV": 1.45, "valence_top_at": "zone-boundary point k = (0.5, 0, 0.5)", "conduction_bottom_at": "zone-boundary point k = (0, 0.5, 1)", "valence_spin_splitting_meV": 0, "valence_spin_splitting_coefficient_α_eV_Å": 0, "conduction_spin_splitting_meV": 0, "conduction_spin_splitting_coefficient_α_eV_Å": 0}, "structure": {"cell": {"a": 3.698, "c": 17.193}, "sites": [["Ce", "3a", 0, 0, 0], ["Zn", "3b", 0, 0, 0.5], ["N", "6c", 0, 0, 0.395]], "relaxed_in": "r²SCAN", "starting_structure": "a calculated one from the Alexandria database"}, "ground_state": {"method": "r²SCAN", "program": "dft", "energy_above_hull_meV_per_atom": 62, "magnetic_order": "none"}, "notes_on_the_results": {"notes": ["Without the coupling, neither edge is a threefold level that lies clear of the other bands, so no split-off energy is given.", "The remaining notes are on the crystal's structure and ground state.", "The crystal lies 62 meV per atom above another structure of this formula, one from our own calculations in space group P2_1/c."]}, "run_times": {"this_property": ["r²SCAN+SOC single point with band energies (4 atoms, 196 k-points, with a search for the band edges over many further k-points): 12 s on 4 vCPUs (Intel Xeon)."]}}